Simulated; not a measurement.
{"formula": "C10H14CuIS2", "space_group": "C2/m", "property": "one free layer's structure and bands, and the energy to peel it off the crystal", "method": {"name": "r²SCAN+rVV10, with HSE06 for the gap that is marked so", "program": "dft", "known_error": "In our tests its exfoliation energies lay within the wide scatter of measurements for three crystals and 35% under the one measurement for a fourth, the gaps of 11 monolayers were on average a fifth narrower than tunnelling spectra give on a substrate (which itself narrows them), and the ionisation energies of three dichalcogenides were within 0.15 eV of the usual values on a substrate, so that with the narrow gaps their affinities came out 0.4 to 0.6 eV too large, while wide-gap BN's ionisation energy was 1.5 eV too small. Those tests were all without HSE06."}, "notes": ["Energies are for each Å² that the layer has in the crystal.", "Here k is in the reciprocal vectors of the layer's cell.", "The layer's other figures leave out spin–orbit coupling.", "The shortest contact between the crystal's layers is H–H.", "The layer was relaxed with about 14 Å of vacuum between its images, keeping its symmetry, and wasn't tested for distortions or unstable vibrations. Its cell is converged to about 0.3% by its stress, with any steps made between relaxations in fixed cells.", "The space group and the ground state are the bulk crystal's, as are the sizes of the errors in the later notes, though their warnings about the method hold for the layer too.", "The remaining notes are on the crystal's structure and ground state.", "r²SCAN binds monovalent Cu in halides too weakly against divalent Cu and the metal, by 0.3 to 0.5 eV for each Cu atom in our tests against measurement. So it makes the real CuCl, CuBr and CuI unstable, and halides with less Cu too stable.", "r²SCAN+rVV10 puts Cu's and Ag's filled d levels too high, so such a compound's gap is typically 0.6 to 1.1 eV too narrow, and can close."], "caution": "Some of these results are doubtful; see the notes after them.", "values": {"exfoliation_energy_meV_per_Å2": 9.3, "exfoliation_energy_meV_per_atom": 15, "exfoliation_energy_without_relaxing_the_layer_meV_per_Å2": 11.7, "layer_band_gap_eV": 2.13, "layer_gap_is_direct": null, "layer_least_direct_gap_eV": 2.21, "layer_least_direct_gap_at": "k = (0, 0.5)", "layer_band_gap_hse06_eV": 3.24, "layer_band_gap_with_spin_orbit_eV": 2.09, "layer_ionisation_energy_eV": 4.36, "layer_electron_affinity_eV": 2.23, "layer_magnetic_order": "none", "layer_thickness_between_outermost_nuclei_Å": 8.04, "layer_strain_when_freed_percent": {"least": -10.1, "greatest": 2.2}, "layer_spacing_in_the_crystal_Å": 6.98, "shortest_contact_between_layers_Å": 2.11}, "structure": {"free_layer": {"layer_group_in_its_standard_setting": "c2/m11", "cell": {"a": 7.719, "b": 11.434, "gamma": 109.73}, "columns": ["element", "x", "y", "height_Å"], "atoms": [["Cu", 0.0635, 0.127, 0.0], ["Cu", 0.9365, 0.873, 0.0], ["C", 0.2977, 0.7457, -3.097], ["C", 0.552, 0.2543, -3.097], ["C", 0.2412, 0.8142, -1.976], ["C", 0.427, 0.1858, -1.976], ["C", 0.4352, 0.5072, -1.281], ["C", 0.928, 0.4928, -1.281], ["C", 0.0048, 0.608, -0.664], ["C", 0.3967, 0.392, -0.664], ["C", 0.538, 0.6153, -0.623], ["C", 0.9227, 0.3847, -0.623], ["C", 0.0773, 0.6153, 0.623], ["C", 0.462, 0.3847, 0.623], ["C", 0.6033, 0.608, 0.664], ["C", 0.9952, 0.392, 0.664], ["C", 0.072, 0.5072, 1.281], ["C", 0.5648, 0.4928, 1.281], ["C", 0.573, 0.8142, 1.976], ["C", 0.7588, 0.1858, 1.976], ["C", 0.448, 0.7457, 3.097], ["C", 0.7023, 0.2543, 3.097], ["H", 0.2243, 0.7497, -4.018], ["H", 0.4746, 0.2503, -4.018], ["H", 0.4454, 0.7874, -3.28], ["H", 0.6581, 0.2126, -3.28], ["H", 0.2677, 0.6483, -2.839], ["H", 0.6194, 0.3517, -2.839], ["H", 0.385, 0.5113, -2.285], ["H", 0.8737, 0.4887, -2.285], ["H", 0.2528, 0.9084, -2.267], ["H", 0.3444, 0.0916, -2.267], ["H", 0.5706, 0.705, -1.11], ["H", 0.8656, 0.295, -1.11], ["H", 0.3233, 0.8218, -1.071], ["H", 0.5015, 0.1782, -1.071], ["H", 0.4985, 0.8218, 1.071], ["H", 0.6767, 0.1782, 1.071], ["H", 0.1344, 0.705, 1.11], ["H", 0.4294, 0.295, 1.11], ["H", 0.6556, 0.9084, 2.267], ["H", 0.7472, 0.0916, 2.267], ["H", 0.1263, 0.5113, 2.285], ["H", 0.615, 0.4887, 2.285], ["H", 0.3806, 0.6483, 2.839], ["H", 0.7323, 0.3517, 2.839], ["H", 0.3419, 0.7874, 3.28], ["H", 0.5546, 0.2126, 3.28], ["H", 0.5254, 0.7497, 4.018], ["H", 0.7757, 0.2503, 4.018], ["S", 0.2558, 0.2566, -1.521], ["S", 0.9992, 0.7433, -1.521], ["S", 0.0008, 0.2566, 1.521], ["S", 0.7442, 0.7433, 1.521], ["I", 0.7716, 0.0, -1.38], ["I", 0.2284, 0.0, 1.38]], "relaxed_in": "r²SCAN+rVV10"}, "bulk_crystal": {"cell": {"a": 8.584, "b": 21.054, "c": 7.306, "beta": 107.28}, "sites": [["Cu", "4g", 0, 0.0632, 0], ["C", "8j", 0.1523, 0.2532, 0.811], ["C", "8j", 0.1682, 0.3687, 0.3705], ["C", "8j", 0.1731, 0.1955, 0.9089], ["C", "8j", 0.2289, 0.3077, 0.9015], ["C", "8j", 0.2392, 0.0877, 0.724], ["H", "8j", 0.0742, 0.3963, 0.4075], ["H", "8j", 0.0767, 0.255, 0.663], ["H", "8j", 0.1085, 0.3307, 0.2734], ["H", "8j", 0.182, 0.4346, 0.1463], ["H", "8j", 0.1773, 0.0502, 0.6256], ["H", "8j", 0.213, 0.3528, 0.826], ["H", "8j", 0.2489, 0.3477, 0.501], ["S", "8j", 0.0717, 0.1271, 0.7863], ["I", "4i", 0.2539, 0, 0.2163]], "relaxed_in": "r²SCAN+rVV10", "starting_structure": "a measured one from the Crystallography Open Database"}}, "ground_state": {"method": "r²SCAN+rVV10", "program": "dft", "energy_above_hull_meV_per_atom": 94, "magnetic_order": "none"}, "notes_on_the_results": {"notes": ["The layer changes its shape when it's freed, with atoms moving by up to 1.0 Å.", "The layer's gap comes out indirect, with its valence top at k = (0.5, 0) and its conduction bottom at Γ, but by under 0.1 eV, too little for the method to settle.", "In HSE06, by the DFT code, at the same positions and without spin–orbit coupling, the layer's gap is 3.24 eV, direct or nearly so. The crystal's gap in HSE06 is 3.24 eV.", "In the DFT code's r²SCAN+rVV10, the layer's gap is 2.09 eV with spin–orbit coupling and 2.13 eV without."]}, "run_times": {"this_property": ["r²SCAN+rVV10 single point, 12 runs (56 atoms): from 9 s (9 k-points, cell with vacuum) to 17 s (36 k-points) on 16 vCPUs (AMD EPYC), summing to 2.8 min.", "r²SCAN+rVV10 relaxation in a fixed cell, 11 runs (56 atoms): from 28 s (9 k-points, cell with vacuum, 7 steps) to 43 s (9 k-points, cell with vacuum, 11 steps) on 16 vCPUs (AMD EPYC), summing to 6.2 min.", "r²SCAN+rVV10 single point with band energies, 4 runs (56 atoms, 9 k-points, cell with vacuum): from 40 s (bands at 37 k-points) to 56 s (bands at 48 k-points) on 16 vCPUs (AMD EPYC), summing to 3.1 min.", "HSE06 single point with band energies, 2 runs (56 atoms): 32 s (20 k-points, bands at 2 k-points) and 62 s (5 k-points, bands at 5 k-points, cell with vacuum) on 32 vCPUs (AMD EPYC).", "r²SCAN+rVV10+SOC single point with band energies (56 atoms, 5 k-points, bands at 11 k-points, cell with vacuum): 39 s on 16 vCPUs (AMD EPYC).", "Together these used 4.2 vCPU-hours."]}}